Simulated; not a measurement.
{"material": "amorphous SiO₂/largely crystalline HfO₂ with an oxide layer of 50% Al and 50% Ho, at 10.9×10¹⁴ cations/cm²", "family": "thinner and thicker dipole layers between amorphous silica and largely crystalline hafnia", "design": {"dopant": "Al", "codopant": "Ho", "share": 50, "cations": 12}, "added_cations_1e14_per_cm2": {"Al": 5.44, "Ho": 5.44}, "method": "Learned potentials made this structure. NEP89 quenched the two films, and PET-MAD relaxed them, and then, with every mass set to 25 u, melted the middle of the stack at 5000 K, held it at 3200 K for 4.5 ps, cooled it to 1400 K in 9 ps and then to 100 K, and relaxed it. r²SCAN in our DFT code at 500 eV (PAW, Γ point, dipole correction) then relaxed it for up to 12 steps, towards 0.12 eV/Å. Atoms tagged 0 stayed where the potentials put them, and those tagged 2 moved as one body. The undoped stacks' and crystalline oxides' values were calculated beforehand in our DFT code, with the same PAW files. A threshold shift is the vacuum step of a blank, which is the same stack with a layer of HfO₂, less this stack's. The learned potential is poor for open 4f shells, so it melted Y in place of Ho, and only the DFT relaxation tells the two apart. There Ho is trivalent, with its 4f electrons held in the core, so their levels are left out of the gap. The blank's layer has as many cations as this one. What HSE06 adds to the blank is taken from a blank with eight. No cell was tested for whether bonds still join the silica to the hafnia.", "check_against_measurements": "At this dose the method failed its check. With La, Al and Y, mean shifts from the blank were 0.37 V off, where predicting no shift gives 0.29, though the three came out in the measured order. From the stack with no layer, which wasn't the check's zero, they were 0.20 V off. The measured values were interpolated or scaled from other doses, and the other elements and quantities are unchecked at this one. Measured with Al alone, in other stacks: +40 mV for each 10¹⁴/cm² (Suarez-Segovia et al., IEEE Electron Device Letters), and +0.12 V for 0.56 nm of its oxide (Zheng et al., IEEE Transactions on Electron Devices, 2022). No measured shift was compared for Ho.", "limits": "There is no silicon channel, gate metal or fixed charge, and the layer was put at the interface by hand. The potentials have no explicit long-range electrostatics. PET-MAD's energies favour large dipoles more than r²SCAN's do, so it probably exaggerates differences between layers. The slab's free faces can set its gap. The melt's height is fixed by an assumed volume for each oxide, which the added thickness mostly repeats.", "note": "This is one small glass. Its step scatters from glass to glass by 0.6 to 1.2 V, depending on the layer, so only the mean of many is a prediction. A state's shares are as our DFT code divides it among the atoms, and another division would give other shares.", "caution": "Some of these results are doubtful; see the notes after them.", "zero_of_the_shifts": "The blank only adds HfO₂ to HfO₂, which should shift nothing, yet its vacuum step lies 0.41 ± 0.05 V from that of the stack with no layer, for an unknown cause. So the zero of these shifts is unsure by about that much, and those from the blank were mostly more negative than the measured ones. This layer's mean shift is negative from the blank and positive from the stack with no layer, so the calculation doesn't show which way it moves a threshold.", "threshold_shift_of_all_cells_V": {"mean": -0.282, "standard_error": 0.087, "cells": 128, "mean_from_the_stack_with_no_layer": 0.128}, "r2SCAN": {"vacuum_step_hafnia_less_silica_eV": -1.146, "slab_gap_eV": 3.909, "highest_filled_state_shares": {"O": 0.94, "Si": 0.01, "Hf": 0.0, "Ho": 0.04, "Al": 0.02}, "lowest_empty_state_shares": {"O": 0.39, "Si": 0.0, "Hf": 0.6, "Ho": 0.0, "Al": 0.0}, "threshold_shift_V": -0.602, "largest_force_left_eV_per_angstrom": 0.935, "dopants": {"Al": {"effective_coordination_number": 4.28, "oxygen_bond_angstrom": 1.79, "share_of_its_oxygens_on_Si": 0.46, "share_of_its_oxygens_on_Hf": 0.42}, "Ho": {"effective_coordination_number": 5.44, "oxygen_bond_angstrom": 2.252, "share_of_its_oxygens_on_Si": 0.54, "share_of_its_oxygens_on_Hf": 0.42}}, "Si_O_Si_bridges": 38, "oxygens_on_one_Si": 19, "O_O_bonds": 0}, "structure_from_the_learned_potentials": {"cell_angstrom": [10.5, 10.5, 30.0], "elements": "O Si O O O Si Si Si Si O O Si O O O O Si O O O O O O Si O Si O O O O O Si O O O O Si O O Si O O Si O Si Si O O O Si Si Si Si O Si Si O Si O O O Si Si O O O O O O O O O O Hf O O O Hf Hf Hf O O O Hf O O O O Hf Hf Hf Hf O Hf Hf O O O O O Hf Hf O O O Hf Hf Hf O O O O O O O Hf O O O O O O O Hf O O Hf Hf Hf O O Hf O O O O Hf O O O O O O Hf O Ho Ho Al O Ho Al O Ho O Al Al O O O O O O O O O Ho O Ho O O O O Al Al", "tags": "100111011111110000011000110101110111101010111000010100011101000001110001222211122121211111112122112221212221222211121112211212122111221122112212111111111111111111111111111111", "positions_angstrom": [[4.767, 7.34, 12.123], [4.524, 10.298, 5.949], [1.972, 4.996, 6.495], [3.312, 0.122, 9.915], [5.062, 6.395, 9.517], [3.376, 3.573, 12.158], [3.104, 3.962, 7.065], [0.324, 9.876, 16.523], [3.105, 0.477, 11.487], [0.915, 8.264, 10.606], [1.677, 9.512, 17.429], [1.018, 8.849, 12.16], [2.997, 2.093, 11.71], [7.432, 2.472, 10.092], [4.598, 0.019, 7.587], [3.506, 0.895, 5.286], [0.924, 6.164, 6.96], [7.426, 4.479, 6.342], [9.435, 8.549, 8.659], [9.944, 4.425, 13.25], [6.695, 0.316, 11.46], [1.912, 10.171, 6.89], [0.801, 6.593, 8.529], [9.848, 1.529, 6.293], [2.149, 6.936, 17.252], [8.131, 6.443, 11.191], [3.828, 8.836, 5.725], [4.329, 0.031, 12.476], [4.62, 3.964, 6.398], [2.014, 4.526, 12.426], [3.845, 6.701, 15.332], [10.427, 7.536, 9.547], [3.237, 8.404, 8.243], [6.171, 1.744, 13.602], [7.376, 5.016, 10.841], [1.951, 7.96, 13.193], [5.96, 9.29, 15.397], [7.57, 10.186, 7.542], [8.401, 6.89, 17.686], [2.565, 8.672, 6.769], [8.684, 1.716, 12.333], [9.697, 3.078, 6.7], [5.862, 0.341, 12.839], [7.277, 7.706, 10.869], [8.624, 5.114, 13.872], [2.15, 1.126, 6.169], [9.974, 0.565, 7.606], [9.91, 5.659, 6.576], [6.497, 2.114, 6.929], [4.52, 4.952, 9.502], [7.138, 0.727, 6.358], [7.982, 1.176, 10.987], [8.919, 4.444, 7.048], [8.658, 4.427, 8.666], [4.135, 9.626, 8.872], [7.468, 3.985, 9.634], [5.354, 9.081, 9.679], [0.982, 4.332, 13.782], [6.092, 4.233, 8.544], [10.035, 8.942, 12.774], [2.488, 2.455, 7.064], [8.942, 10.105, 8.424], [6.124, 3.7, 7.001], [1.508, 7.546, 6.286], [8.492, 1.073, 5.514], [9.541, 6.493, 10.426], [8.801, 0.285, 9.907], [1.745, 10.303, 12.016], [3.309, 4.565, 8.53], [6.03, 0.002, 5.413], [0.724, 1.404, 5.436], [4.235, 4.229, 10.896], [3.678, 2.755, 22.896], [5.428, 3.872, 23.178], [0.181, 5.282, 22.696], [5.421, 5.242, 24.647], [0.194, 6.895, 18.914], [7.191, 0.14, 20.547], [7.149, 5.405, 20.664], [7.18, 1.288, 24.287], [7.178, 0.032, 22.705], [0.052, 1.634, 19.057], [1.926, 10.492, 24.659], [5.381, 3.033, 19.146], [7.175, 8.006, 22.888], [5.617, 7.448, 17.764], [2.049, 9.391, 20.894], [0.016, 9.32, 19.255], [4.13, 6.202, 17.289], [3.723, 0.337, 20.563], [0.208, 5.508, 20.518], [1.731, 2.772, 19.118], [3.666, 5.282, 22.696], [8.933, 2.795, 19.478], [8.931, 3.87, 23.181], [8.924, 5.245, 24.648], [1.888, 1.388, 20.725], [5.337, 4.213, 21.034], [8.933, 10.493, 24.657], [5.428, 10.493, 24.661], [5.425, 9.123, 23.188], [3.679, 5.663, 20.581], [3.675, 0.031, 22.704], [4.107, 9.703, 18.926], [0.18, 2.755, 22.898], [3.671, 6.534, 24.281], [1.928, 3.873, 23.184], [0.16, 0.267, 20.62], [0.179, 0.033, 22.7], [0.174, 8.007, 22.891], [5.432, 2.435, 24.707], [1.92, 7.686, 24.711], [8.996, 4.117, 21.083], [3.701, 7.244, 19.245], [5.618, 1.465, 20.494], [3.679, 1.286, 24.287], [5.548, 2.44, 17.28], [8.807, 6.613, 20.61], [0.042, 8.349, 15.79], [1.93, 2.435, 24.714], [5.426, 7.683, 24.709], [1.858, 6.678, 20.758], [6.479, 9.696, 13.867], [7.173, 6.536, 24.277], [3.957, 4.629, 18.771], [7.17, 5.281, 22.692], [1.836, 8.163, 19.134], [8.926, 9.123, 23.184], [0.18, 1.284, 24.288], [8.858, 1.412, 20.937], [6.866, 7.935, 15.492], [8.896, 8.118, 19.289], [7.182, 2.756, 22.894], [8.921, 7.685, 24.708], [5.384, 9.41, 21.076], [1.98, 4.171, 20.823], [1.924, 9.123, 23.184], [3.673, 8.006, 22.897], [1.097, 0.296, 15.425], [3.632, 1.863, 19.062], [1.924, 5.243, 24.658], [8.929, 2.436, 24.714], [8.867, 9.368, 21.089], [0.174, 6.537, 24.281], [0.03, 4.204, 18.923], [0.04, 6.166, 16.771], [3.488, 6.285, 13.251], [5.336, 8.3, 19.433], [8.119, 1.869, 15.518], [2.404, 8.36, 15.407], [7.924, 2.229, 13.835], [5.714, 6.737, 20.449], [5.428, 3.261, 15.204], [6.44, 10.383, 16.509], [5.552, 7.683, 10.644], [6.914, 6.669, 16.762], [7.227, 4.046, 19.152], [9.338, 10.279, 16.96], [4.236, 4.014, 13.448], [1.217, 5.512, 14.861], [5.845, 5.25, 16.444], [3.684, 1.792, 15.384], [4.364, 9.369, 15.601], [8.842, 6.004, 15.214], [8.297, 6.378, 12.838], [8.789, 8.194, 14.254], [7.076, 9.073, 19.217], [4.253, 0.645, 17.14], [7.496, 3.981, 13.971], [1.821, 2.552, 17.175], [7.714, 1.354, 18.622], [1.227, 2.867, 14.309], [7.908, 0.834, 16.898], [1.924, 1.907, 15.539]]}, "structure_after_r2SCAN": {"cell_angstrom": [10.5, 10.5, 30.0], "elements": "O Si O O O Si Si Si Si O O Si O O O O Si O O O O O O Si O Si O O O O O Si O O O O Si O O Si O O Si O Si Si O O O Si Si Si Si O Si Si O Si O O O Si Si O O O O O O O O O O Hf O O O Hf Hf Hf O O O Hf O O O O Hf Hf Hf Hf O Hf Hf O O O O O Hf Hf O O O Hf Hf Hf O O O O O O O Hf O O O O O O O Hf O O Hf Hf Hf O O Hf O O O O Hf O O O O O O Hf O Ho Ho Al O Ho Al O Ho O Al Al O O O O O O O O O Ho O Ho O O O O Al Al", "tags": "100111011111110000011000110101110111101010111000010100011101000001110001222211122121211111112122112221212221222211121112211212122111221122112212111111111111111111111111111111", "positions_angstrom": [[4.873, 7.325, 12.01], [4.524, 10.298, 5.949], [1.972, 4.996, 6.495], [3.26, 0.074, 9.879], [5.083, 6.424, 9.416], [3.333, 3.55, 11.957], [3.104, 3.962, 7.065], [0.35, 9.817, 16.375], [3.035, 0.48, 11.427], [0.95, 8.314, 10.502], [1.876, 9.381, 17.028], [1.029, 8.822, 12.066], [2.917, 2.102, 11.478], [7.432, 2.477, 10.035], [4.598, 0.019, 7.587], [3.506, 0.895, 5.286], [0.924, 6.164, 6.96], [7.426, 4.479, 6.342], [9.435, 8.549, 8.659], [9.943, 4.406, 12.957], [6.586, 0.406, 11.317], [1.912, 10.171, 6.89], [0.801, 6.593, 8.529], [9.848, 1.529, 6.293], [2.197, 6.698, 16.988], [8.156, 6.453, 11.159], [3.828, 8.836, 5.725], [4.261, 0.104, 12.432], [4.62, 3.964, 6.398], [2.017, 4.573, 12.111], [3.92, 6.468, 15.054], [10.425, 7.54, 9.528], [3.237, 8.404, 8.243], [6.184, 1.626, 13.617], [7.369, 5.033, 10.819], [2.045, 7.898, 12.969], [5.971, 9.054, 15.076], [7.57, 10.186, 7.542], [8.436, 6.727, 17.418], [2.565, 8.672, 6.769], [8.672, 1.641, 12.265], [9.697, 3.078, 6.7], [5.827, 0.302, 12.724], [7.347, 7.716, 10.744], [8.654, 5.009, 13.729], [2.15, 1.126, 6.169], [9.974, 0.565, 7.606], [9.91, 5.659, 6.576], [6.497, 2.114, 6.929], [4.578, 4.967, 9.42], [7.138, 0.727, 6.358], [7.948, 1.174, 10.92], [8.919, 4.444, 7.048], [8.658, 4.427, 8.666], [4.135, 9.626, 8.872], [7.475, 3.994, 9.629], [5.386, 9.114, 9.645], [0.997, 4.378, 13.464], [6.092, 4.233, 8.544], [10.054, 8.834, 12.692], [2.488, 2.455, 7.064], [8.942, 10.105, 8.424], [6.124, 3.7, 7.001], [1.508, 7.546, 6.286], [8.492, 1.073, 5.514], [9.595, 6.484, 10.448], [8.798, 0.272, 9.894], [1.689, 10.318, 11.998], [3.309, 4.565, 8.53], [6.03, 0.002, 5.413], [0.724, 1.404, 5.436], [4.335, 4.234, 10.819], [3.739, 2.712, 22.487], [5.489, 3.828, 22.769], [0.242, 5.238, 22.287], [5.482, 5.199, 24.238], [0.252, 6.917, 18.533], [7.259, 0.074, 20.149], [7.221, 5.35, 20.248], [7.242, 1.245, 23.878], [7.24, -0.012, 22.296], [0.184, 1.696, 18.64], [1.988, 10.449, 24.25], [5.405, 2.934, 18.724], [7.236, 7.962, 22.479], [5.687, 7.321, 17.428], [2.118, 9.347, 20.517], [0.164, 9.37, 18.819], [4.198, 6.06, 16.998], [3.753, 0.282, 20.154], [0.179, 5.558, 20.158], [1.839, 2.882, 18.762], [3.727, 5.239, 22.287], [8.986, 2.748, 19.086], [8.993, 3.827, 22.772], [8.986, 5.202, 24.239], [1.978, 1.378, 20.369], [5.4, 4.139, 20.636], [8.994, 10.449, 24.248], [5.49, 10.45, 24.252], [5.487, 9.08, 22.779], [3.752, 5.611, 20.222], [3.736, -0.012, 22.295], [4.158, 9.601, 18.565], [0.242, 2.712, 22.489], [3.733, 6.49, 23.872], [1.99, 3.829, 22.775], [0.253, 0.285, 20.219], [0.241, -0.01, 22.291], [0.235, 7.964, 22.482], [5.493, 2.392, 24.298], [1.982, 7.642, 24.302], [9.022, 4.095, 20.689], [3.781, 7.168, 18.887], [5.612, 1.384, 20.034], [3.74, 1.243, 23.878], [5.691, 2.201, 16.938], [8.832, 6.627, 20.18], [0.222, 8.338, 15.511], [1.992, 2.392, 24.305], [5.487, 7.64, 24.3], [1.915, 6.624, 20.378], [6.451, 9.558, 13.584], [7.234, 6.492, 23.868], [3.961, 4.497, 18.444], [7.232, 5.238, 22.283], [1.934, 8.105, 18.78], [8.987, 9.08, 22.775], [0.241, 1.241, 23.879], [8.956, 1.399, 20.565], [6.898, 7.711, 15.16], [8.992, 8.147, 18.788], [7.243, 2.713, 22.484], [8.983, 7.642, 24.299], [5.446, 9.354, 20.68], [1.998, 4.131, 20.418], [1.985, 9.08, 22.775], [3.735, 7.963, 22.488], [0.777, 0.714, 15.647], [3.568, 1.771, 18.505], [1.986, 5.2, 24.249], [8.99, 2.393, 24.305], [8.957, 9.342, 20.64], [0.235, 6.494, 23.872], [-0.067, 4.3, 18.569], [0.248, 5.617, 16.65], [3.551, 6.208, 12.976], [5.409, 8.215, 19.073], [8.371, 1.636, 15.37], [2.408, 8.043, 15.181], [7.961, 2.106, 13.785], [5.753, 6.662, 20.108], [5.327, 3.202, 14.996], [6.467, 10.156, 16.182], [5.63, 7.691, 10.538], [6.983, 6.485, 16.477], [7.253, 3.93, 18.761], [9.232, 9.819, 16.788], [4.149, 3.922, 13.289], [1.252, 5.581, 14.517], [5.894, 5.055, 16.236], [3.506, 1.867, 15.411], [4.369, 9.152, 15.281], [8.986, 5.794, 15.111], [8.259, 6.338, 12.804], [8.964, 8.03, 14.262], [7.116, 8.996, 18.843], [4.338, 0.412, 16.754], [7.542, 3.859, 13.885], [1.619, 3.434, 16.804], [7.822, 1.181, 18.322], [1.291, 2.917, 13.987], [7.937, 0.565, 16.642], [1.772, 2.195, 15.486]]}, "notes_on_the_results": {"known_limit": "Where our DFT code holds a lanthanide's 4f shell in the core, it uses pslibrary's PAW files with an added f projector. That projector was set by agreement with VASP, so a repeat in VASP isn't wholly independent. "}, "run_times": ["melt and quench of 2 cells with the learned potential PET-MAD, 64 runs (174 atoms): 2,247 to 5,195 s each on 4 vCPUs (AMD EPYC, Intel Xeon).", "r²SCAN relaxation in our DFT code, 128 runs (174 atoms): 154 to 872 s each on 16 vCPUs (AMD EPYC, Intel Xeon).", "HSE06 single point in our DFT code, 4 runs (174 atoms): 819 to 1,365 s each on 16 vCPUs (AMD EPYC, Intel Xeon)."]}